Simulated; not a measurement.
{"formula": "RbLi2(OH)3", "space_group": "P2_1/m", "property": "band gap", "method": {"name": "HSE06, without phonons or spin–orbit coupling, but for the values that name the coupling", "program": "dft"}, "structure": {"cell": {"a": 5.885, "b": 5.179, "c": 6.115, "beta": 103.21}, "sites": [["Rb", "2e", 0.1582, 0.25, 0.2776], ["Li", "4f", 0.3486, 0.0042, 0.8163], ["O", "2e", 0.099, 0.25, 0.7961], ["O", "2e", 0.6106, 0.25, 0.923], ["O", "2e", 0.6824, 0.25, 0.4149], ["H", "2e", 0.6198, 0.25, 0.547], ["H", "2e", 0.7636, 0.25, 0.8896], ["H", "2e", 0.9788, 0.25, 0.6581]], "relaxed_in": "r²SCAN", "starting_structure": "a guess, made by putting other elements into another crystal's structure, and relaxing or resizing it with learned potentials"}, "values": {"band_gap_eV": 6.4, "gap_type": "direct", "valence_top_at": "Γ", "conduction_bottom_at": "Γ", "least_direct_gap_eV": 6.4, "band_gap_with_spin_orbit_eV": 6.4}, "ground_state": {"method": "r²SCAN", "program": "dft", "energy_above_hull_meV_per_atom": 0, "band_gap_eV": 5.34, "magnetic_order": "none"}, "notes_on_the_results": {"notes": ["Spin–orbit coupling doesn't change the gap in r²SCAN on this structure, and so is taken not to change HSE06's."], "on_the_method": {"known_error": "In our tests on 19 crystals other than halides to which it gave over 6 eV, HSE06 missed the measured gap, mostly an edge of absorption, by 0.65 eV on average, and was usually too narrow."}}, "run_times": {"this_property": ["HSE06 single point with band energies (18 atoms, 30 k-points, bands at 7 k-points): 12 s on 16 vCPUs (Intel Xeon).", "r²SCAN+SOC single point with band energies (18 atoms, 54 k-points, with a search for the band edges over many further k-points): 11 s on 16 vCPUs (Intel Xeon).", "Together these used 6.1 vCPU-minutes.", "Of these, the runs added for a study of the band edges with spin–orbit coupling (methods run: r²SCAN+SOC) used 2.9 vCPU-minutes.", "A calculation may also rest on runs that weren't added for it."]}}